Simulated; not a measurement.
{"formula": "Au2HfBr6", "space_group": "C2/c", "property": "Bader charges", "method": {"name": "r²SCAN+rVV10, with Bader's analysis of the density", "program": "our DFT code", "known_error": "In our tests on over 100 crystals, our DFT code's and VASP's mean charges of an element differed by 0.01 e in the median, and by about 0.3 e at most, in perchlorates, where our DFT code's match a calculation with all the electrons."}, "notes": ["Sites are numbered by element in the order of the structure's list, and are given only where an element's atoms differ by 0.05 e or more.", "A Bader charge is not an oxidation state: in a salt it's usually smaller, and in an alloy it also counts how the atoms share the space.", "Our own script averages the atoms' charges, and gives any maximum of the density on a bond between two like atoms of a non-metal or metalloid to those atoms.", "The values leave out spin–orbit coupling.", "The remaining notes are on the crystal's structure and ground state.", "In our tests on compounds of Rh, Ir, Pd, Pt or Au with oxygen or a halogen, the gap in r²SCAN+rVV10 was typically 30 to 50% narrower than HSE06's, which may itself be too wide.", "With spin–orbit coupling a gap in r²SCAN+rVV10 is usually too narrow, so it needn't be nearer the real one than the gap without."], "caution": "The crystal's structure or ground state is in some doubt; see the notes after the results.", "values": {"mean_charges_e": {"Au": 0.21, "Hf": 2.27, "Br": -0.45}, "charges_of_unlike_sites_e": {"Br1": -0.61, "Br2": -0.53, "Br3": -0.21}, "mean_basin_volumes_Å3": {"Au": 28.1, "Hf": 12.7, "Br": 34.4}}, "structure": {"cell": {"a": 13.046, "b": 13.26, "c": 6.392, "beta": 94.43}, "sites": [["Au", "8f", 0.1127, 0.0018, 0.3315], ["Hf", "4e", 0, 0.4056, 0.25], ["Br", "8f", 0.1143, 0.4353, 0.6006], ["Br", "8f", 0.1217, 0.2862, 0.1074], ["Br", "8f", 0.1234, 0.1384, 0.5874]], "relaxed_in": "r²SCAN+rVV10", "starting_structure": "a calculated one from the Alexandria database"}, "ground_state": {"method": "r²SCAN+rVV10", "program": "our DFT code", "energy_above_hull_meV_per_atom": 44, "magnetic_order": "none"}, "notes_on_the_results": {"notes": ["The remaining notes are on the crystal's structure and ground state.", "The crystal's relaxation moved far from the starting structure."]}, "run_times": {"this_property": ["Our DFT code, r²SCAN+rVV10 single point with Bader charges (18 atoms, 72 k-points): 34 s on 16 vCPUs (Intel Xeon)."]}}